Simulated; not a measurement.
{"formula": "Y2Pt4CuP3", "space_group": "P-4m2", "property": "relaxed structure and formation energy", "method": {"name": "r²SCAN", "program": "our DFT code", "known_error": "On compounds other than oxides and halides in our tests, it missed measured formation enthalpies by 0.06 eV per atom and volumes by 1.6% on average. Its competing phases and elements may have used any of our builds. Put on one zero, their energies agreed within 0.13 meV per atom in nine of ten, but about one magnetic run in fifty ended in another state."}, "notes": ["A learned potential took the relaxation's first steps, and DFT finished it. No distortion of lower symmetry was looked for, except any that an order of spins or orbitals brings, so the crystal may be unstable against one.", "The values with spin–orbit coupling rest on a further run, with no atom moved. All the others leave it out. In our tests on six compounds, our DFT code and VASP differed by 0.01 eV per atom on average in the coupling's effect on the formation energy.", "The hull is built from a list of measured and predicted phases of these elements, in the same method. Most of those were relaxed by a learned potential and then loosely by DFT, which in a few left the potential's cell as it was.", "In our tests the cohesive energies of 22 transition metals missed by 0.4 eV per atom on average, and a compound carries its elements' errors in proportion.", "The states at the Fermi level are averaged over about 0.1 eV.", "A label such as Pt1 counts that element's sites, in the structure's order.", "Our list of phases has no other structure of this formula, so none was compared."], "values": {"formation_energy_eV_per_atom": -0.967, "energy_above_hull_meV_per_atom": 142, "cohesive_energy_eV_per_atom": 5.47, "band_gap_eV": 0.0, "states_at_fermi_level_per_eV_per_atom": 0.44, "unenhanced_sommerfeld_coefficient_mJ_per_K2_per_mol_of_atoms": 1.04, "density_g_per_cm3": 10.95, "volume_Å3_per_atom": 16.9, "magnetic_order": "none", "formation_energy_with_spin_orbit_eV_per_atom": -0.951, "band_gap_with_spin_orbit_eV": 0.0, "states_at_fermi_level_with_spin_orbit_per_eV_per_atom": 0.43, "dimensions_of_bonding": 3, "is_polar": false, "nearest_neighbours_Å": {"Pt–P": 2.29, "Pt–Cu": 2.43, "Y–P": 3.16}, "neighbours": {"Y": "6 P (4 at 3.16 and 2 at 3.20 Å), 8 Pt (4 at 3.18 and 4 at 3.19 Å) and 2 Cu at 3.20 Å [YP₆ trigonal prism; 1 more P at 3.71 Å]", "Pt1 and Pt2": "4 P at 2.46 Å, 4 Pt at 2.96 Å and 4 Y at 3.19 Å [PtP₄ tetrahedron, angles 106 to 116°]", "Pt3": "3 P (1 at 2.29 and 2 at 2.43 Å), 2 Cu at 2.43 Å and 4 Y at 3.18 Å", "Cu": "4 Pt at 2.43 Å, 4 P at 2.96 Å and 4 Y at 3.20 Å", "P1": "4 Pt at 2.43 Å, 4 Cu at 2.96 Å and 4 Y at 3.20 Å [distorted PPt₄Cu₄Y₄ cuboctahedron]", "P2": "5 Pt (1 at 2.29 and 4 at 2.46 Å) and 4 Y at 3.16 Å"}, "lowest_mixture_of_other_formulas": [{"formula": "YPtP", "space_group": "P-6m2", "share_of_atoms": 0.425, "formation_energy_eV_per_atom": -1.518, "structure_is_from": "the Materials Project"}, {"formula": "YPt3P", "space_group": "P4mm", "share_of_atoms": 0.292, "formation_energy_eV_per_atom": -1.109, "structure_is_by_analogy": true}, {"formula": "PtP2", "space_group": "Pa-3", "share_of_atoms": 0.15, "formation_energy_eV_per_atom": -0.794, "structure_is_from": "the Materials Project"}, {"formula": "PtCu3", "space_group": "Pm-3m", "share_of_atoms": 0.133, "formation_energy_eV_per_atom": -0.158, "structure_is_from": "the Materials Project"}], "energy_above_that_mixture_meV_per_atom": 142}, "structure": {"cell": {"a": 4.181, "c": 9.663}, "sites": [["Y", "2g", 0, 0.5, 0.2493], ["Pt", "1a", 0, 0, 0], ["Pt", "1b", 0.5, 0.5, 0], ["Pt", "2g", 0, 0.5, 0.6283], ["Cu", "1c", 0.5, 0.5, 0.5], ["P", "1d", 0, 0, 0.5], ["P", "2g", 0, 0.5, 0.8649]], "relaxed_in": "r²SCAN", "before_relaxation": {"source": "a calculated one from the Alexandria database", "space_group": "P-4m2", "cell": {"a": 4.212, "c": 9.726}, "sites": [["Y", "2g", 0, 0.5, 0.2498], ["Pt", "1a", 0, 0, 0], ["Pt", "1b", 0.5, 0.5, 0], ["Pt", "2g", 0, 0.5, 0.6291], ["Cu", "1c", 0.5, 0.5, 0.5], ["P", "1d", 0, 0, 0.5], ["P", "2g", 0, 0.5, 0.8654]]}}, "notes_on_the_results": {"notes": ["Through its 6 P, Y shares faces with 2 Y, edges with 2 Y, 9 Pt and 2 Cu, and corners with 8 Y (Y–P–Y 125 to 139°), 10 Pt and 4 Cu. Through their 4 P, Pt1 and Pt2 each share edges with 4 Y and 4 Pt, and corners with 8 Y and 8 Pt (Pt–P–Pt 116 to 122°). Through its 3 P, Pt3 shares edges with 5 Y and 2 Cu, and corners with 2 Y, 10 Pt (Pt–P–Pt 105 to 122°) and 4 Cu. Through its 4 P, Cu shares edges with 4 Y, 4 Pt and 4 Cu, and corners with 8 Y, 8 Pt and 4 Cu (Cu–P–Cu 180°).", "The formation energy is relative to hcp Y (ferromagnetic in r²SCAN, unlike the real metal; the moments lower that metal by about 40 meV per Y atom), fcc Pt, fcc Cu and black P (measured enthalpies usually start from red P or else from white P, which lies higher).", "No lower state came from starting with parallel or opposed spins."]}, "run_times": {"relaxation_and_ground_state": ["The learned potential PET-MAD, first guess at the structure, which DFT may not use (10 atoms): 10 s on 4 vCPUs (AMD EPYC).", "Our DFT code, r²SCAN single point, 10 runs: from 15 s (10 atoms, 196 k-points, light settings) to 64 s (20 atoms, 98 k-points, spin-polarised, light settings) on 4 vCPUs (Intel Xeon), summing to 4.5 min.", "Our DFT code, r²SCAN single point, 2 runs (20 atoms, spin-polarised, light settings): 23 s (108 k-points) and 50 s (128 k-points) on 16 vCPUs (Intel Xeon).", "Our DFT code, r²SCAN relaxation (10 atoms, 256 k-points, 6 steps): 9 s on 16 vCPUs (AMD EPYC).", "Our DFT code, r²SCAN single point with band energies (10 atoms, 256 k-points, bands at 144 k-points): 48 s on 16 vCPUs (Intel Xeon).", "Our DFT code, r²SCAN single point with density of states (10 atoms, 147 k-points, 1,176-point k-mesh for the density of states): 24 s on 4 vCPUs (Intel Xeon).", "Our DFT code, r²SCAN+SOC single point with density of states (10 atoms, 147 k-points, 1,176-point k-mesh for the density of states): 19 s on 16 vCPUs (AMD EPYC).", "Together these used 60 vCPU-minutes."]}}